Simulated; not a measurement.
{"formula": "Sr2ZnBiN", "space_group": "P4/mmm", "property": "band gap", "method": {"name": "HSE06, without phonons or spin–orbit coupling, but for the values that name the coupling", "program": "dft", "known_error": "In our tests HSE06 closed several narrow gaps, of up to 0.3 eV, and an optical one of 0.75 eV. A zero can also be false where the real crystal has a lower symmetry."}, "notes": ["The calculation keeps the crystal's symmetry, so it could miss a gap that needs orbitals or charges to order, or atoms to pair."], "values": {"band_gap_eV": 0.0, "band_gap_with_spin_orbit_eV": 0.0}, "structure": {"cell": {"a": 5.501, "c": 3.998}, "sites": [["Sr", "2e", 0, 0.5, 0.5], ["Zn", "1a", 0, 0, 0], ["Bi", "1c", 0.5, 0.5, 0], ["N", "1b", 0, 0, 0.5]], "relaxed_in": "r²SCAN", "starting_structure": "a calculated one from the Alexandria database"}, "ground_state": {"method": "r²SCAN", "program": "dft", "energy_above_hull_meV_per_atom": 120, "band_gap_eV": 0.0, "band_gap_with_spin_orbit_eV": 0.0, "magnetic_order": "none"}, "notes_on_the_results": {"notes": ["When HSE06 is made self-consistent with spin–orbit coupling, there is still no gap.", "The remaining notes are on the crystal's structure and ground state.", "The crystal lies 120 meV per atom above another structure of this formula, one built by analogy with a form of Sr₂ZnAsN, in space group P2_1/m.", "Spin–orbit coupling takes the ground state's density of states at the Fermi level from 0.16 to 0.11 per eV per atom."]}, "run_times": {"this_property": ["HSE06 single point with band energies (5 atoms, 175 k-points, bands at 6 k-points): 12 s on 16 vCPUs (AMD EPYC).", "r²SCAN+SOC single point with band energies (5 atoms, 216 k-points, with a search for the band edges over many further k-points): 6 s on 16 vCPUs (AMD EPYC).", "HSE06+SOC single point with band energies (5 atoms, 175 k-points, bands at 2 k-points): 51 s on 16 vCPUs (Intel Xeon).", "Together these used 18 vCPU-minutes."]}}